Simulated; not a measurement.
{"formula": "RbYTe2", "space_group": "P6_3/mmc", "property": "surface energy and band edges", "of": {"face": "(1 0 -1 1)", "terminations": ["Rb, with Te at 0.70 Å and Y at 1.58 Å beneath it as cut", "Te, with Y at 1.64 Å beneath it as cut"]}, "method": {"name": "r²SCAN+rVV10 on a slab", "program": "dft"}, "notes": ["The cut isn't flat, but goes round some atoms.", "The cut breaks 6.4 Rb–Te (3.61 Å) and 5.1 Y–Te (3.10 Å) bonds per nm², for the two new faces together.", "The slab's two sides differ, so its energy and stress are their means, and any pair of numbers is in the order of the terminations.", "The slab is bare and stoichiometric. A learned potential (PET-OMat) chose its cut.", "The values leave out spin–orbit coupling.", "The remaining notes are on the crystal's structure and ground state.", "The gap in r²SCAN+rVV10 is typically 20 to 30% too narrow, by our tests.", "With spin–orbit coupling a gap in r²SCAN+rVV10 is usually too narrow, so it needn't be nearer the real one than the gap without."], "caution": "Some of these results are doubtful; see the notes after them.", "structure": {"cell": {"a": 4.48, "c": 16.929}, "sites": [["Rb", "2c", "1/3", "2/3", 0.25], ["Y", "2a", 0, 0, 0], ["Te", "4f", "1/3", "2/3", 0.6009]], "relaxed_in": "r²SCAN+rVV10", "starting_structure": "a calculated one from the Materials Project", "slab": {"atoms": 40, "thickness_A": 18.9, "surface_cell": {"a": 4.48, "b": 17.51, "gamma": 82.7}}}, "values": {"mean_surface_energy_J_per_m2": null, "ionisation_energy_eV": null, "electron_affinity_eV": null}, "ground_state": {"method": "r²SCAN+rVV10", "program": "dft", "energy_above_hull_meV_per_atom": 0, "magnetic_order": "none"}, "notes_on_the_results": {"notes": ["As cut, the slab has an electric field inside, from a polar cut or from charge that passes between its sides, and it wasn't relaxed. Another termination of this face needn't have one. Such a field tilts a slab's levels, and makes its energy depend on its thickness. So its figures are unreliable, and none is given as a value."], "on_the_method": {"known_error": "None applies, since it gives no value."}}, "run_times": {"this_property": ["The learned potential PET-OMat, first guess at the structure, which DFT may not use (8 atoms): 10 s on 4 vCPUs (AMD EPYC).", "The learned potential PET-OMat, screening and relaxations of candidate slabs, 3 runs (at most 128 atoms): from 23 s (1 face) to 5.5 min (13 faces) on 16 vCPUs (AMD EPYC), summing to 7.2 min.", "r²SCAN+rVV10 relaxation in a fixed cell, 2 runs (cell with vacuum, 4 steps): 17 s (16 atoms, 12 k-points) and 2.0 min (24 atoms, 4 k-points) on 4 vCPUs (AMD EPYC).", "r²SCAN+rVV10 relaxation in a fixed cell, 4 runs (cell with vacuum): from 18 s (40 atoms, 4 k-points, 5 steps) to 1.9 min (48 atoms, 2 k-points, 6 steps) on 16 vCPUs, summing to 3.4 min.", "r²SCAN+rVV10 single point, 8 runs: from 9 s (8 atoms, 70 k-points) to 58 s (16 atoms, 15 k-points, cell with vacuum) on 4 vCPUs, summing to 3.1 min.", "r²SCAN+rVV10 single point, 8 runs: from 15 s (32 atoms, 15 k-points, cell with vacuum) to 2.5 min (40 atoms, 52 k-points, cell with vacuum) on 16 vCPUs, summing to 8.1 min.", "r²SCAN+rVV10 single point with band energies, 3 runs (cell with vacuum): from 50 s (32 atoms, 15 k-points, bands at 26 k-points) to 2.9 min (80 atoms, 6 k-points, bands at 17 k-points) on 16 vCPUs (AMD EPYC), summing to 4.5 min.", "r²SCAN+rVV10 single point with band energies (8 atoms, 50 k-points, bands at 1 k-point): 7 s on 4 vCPUs (Intel Xeon).", "HSE06 single point with band energies (8 atoms, 50 k-points, bands at 2 k-points): 15 s on 16 vCPUs (AMD EPYC 9R45).", "HSE06 single point, 3 runs (cell with vacuum): from 25 s (24 atoms, 3 k-points) to 1.8 min (48 atoms, 2 k-points) on 16 vCPUs, summing to 3.0 min.", "Together these used 7.5 vCPU-hours.", "These runs were for 4 cuts of its faces together."]}}